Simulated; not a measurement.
{"material": "amorphous Hf₀.₅Sc₀.₅O₁.₅N₀.₁₇ on 4H-SiC", "family": "amorphous insulators on GaN and silicon carbide", "design": {"channel": "4H-SiC", "host": "Sc", "guest": "Hf", "share": 0.5, "nitrogen": 0.1}, "what": "one cell of amorphous Hf₀.₅Sc₀.₅O₁.₅N₀.₁₇", "formula": "Hf19Sc19N7O56", "method": "Quenched from the melt with the learned potential PET-MAD, which also gave the vibrations, and relaxed with its cell in r²SCAN (our DFT code). The gap with vibrations is from one snapshot, so its difference from the gap at rest is noisy. A gap is at Γ. It passes over one filled level for every 20 anions, and up to as many empty ones that are spread over fewer than ten atoms. The optical permittivity is from r²SCAN in VASP.", "check_against_measurements": {"summary": "Barriers for holes were compared with 18 photoemission values from three groups, mostly of simple oxides on GaN. A change of insulator within one group's values was 0.63 eV off, against 1.03 eV for predicting no change, but among the metal oxides alone it was hardly better than predicting no change. Barriers for electrons failed the same check (1.6 eV off, no better than no change), and oxynitrides, the interface's own dipole and the other properties are unchecked.", "properties": {"barrier for holes": {"bar": "missed, with an error in a change of 0.63 eV, where 0.5 was allowed and predicting no change gives 1.03", "least_change_taken_as_resolved": "0.65 eV"}}, "failed": {"barrier for electrons": "an error in a change of 1.63 eV, against a bar of 0.50 and 1.60 for predicting no change"}}, "known_limit": "Against 12 measured cases on GaN and SiC, ten of this method's conduction edges were within about 0.8 eV, as often high as low. MgO's was about 3 eV too low, and that of an oxide of Al and Ti 1.5 eV too high. So a change in the barrier for electrons between insulators was no better than predicting none.", "caveats": ["By our own rule, a cell is partly crystallised if its cations' strongest Bragg peak is over half a perfect crystal's. Glassy ones have 0.15 to 0.4 of it, and some lie between.", "The hybrid's gaps of these glasses can miss those of real films by about 2 eV either way. Silica's is 9.9 eV against a measured 8.9 (Afanas'ev and Stesmans, 2000), and MgO's barriers on GaN are 2.3 eV for holes and 0.1 for electrons, against a measured 1.2 and 2.8 (Supardan and colleagues, 2019)."], "quench_ps": 13.8, "partly_crystallised": false, "density_g_cm3": 6.813, "optical_permittivity_zz": 4.464, "gap_ev": {"r2scan": 3.681, "hse06": 4.628, "dielectric_dependent_pbe0": 5.158, "dielectric_dependent_pbe0_with_vibrations": 4.649}, "cations": {"Hf": {"anions_around": 6.263, "median_bond_angstrom": 2.136}, "Sc": {"anions_around": 5.842, "median_bond_angstrom": 2.125}}, "largest_force_left_ev_angstrom": 0.028, "structure_from_learned_potential": {"lattice_angstrom": [[10.846, 0.0, 0.0], [0.0, 10.846, 0.0], [0.0, 0.0, 10.846]], "sites_fractional": [["O", 0.2987, 0.9222, 0.8556], ["O", 0.5233, 0.4314, 0.068], ["O", 0.1811, 0.7173, 0.5498], ["O", 0.1443, 0.957, 0.594], ["Hf", 0.9845, 0.1008, 0.3186], ["Sc", 0.3543, 0.4608, 0.1519], ["N", 0.3231, 0.2912, 0.2705], ["Sc", 0.6262, 0.7772, 0.9311], ["O", 0.0121, 0.5203, 0.8396], ["O", 0.5239, 0.0438, 0.7846], ["Hf", 0.2725, 0.8555, 0.6832], ["O", 0.4221, 0.5449, 0.535], ["Sc", 0.2152, 0.9239, 0.1982], ["O", 0.6649, 0.8109, 0.5197], ["O", 0.9238, 0.8746, 0.6063], ["Hf", 0.8535, 0.555, 0.9637], ["Hf", 0.5542, 0.9106, 0.6303], ["Hf", 0.193, 0.217, 0.1193], ["O", 0.3152, 0.0818, 0.0871], ["Hf", 0.9417, 0.1159, 0.007], ["O", 0.3397, 0.2548, 0.5339], ["Sc", 0.2974, 0.7597, 0.968], ["Sc", 0.4881, 0.1876, 0.661], ["Hf", 0.4038, 0.5908, 0.7436], ["O", 0.7114, 0.5293, 0.3615], ["O", 0.0548, 0.2606, 0.9904], ["O", 0.8569, 0.1293, 0.6739], ["O", 0.5241, 0.4704, 0.777], ["O", 0.0776, 0.0541, 0.1416], ["N", 0.6794, 0.8741, 0.7672], ["Sc", 0.675, 0.4193, 0.6849], ["N", 0.4687, 0.533, 0.2978], ["O", 0.8359, 0.3947, 0.5899], ["Hf", 0.5793, 0.6556, 0.4455], ["N", 0.8505, 0.7174, 0.8641], ["O", 0.9421, 0.635, 0.6152], ["O", 0.2048, 0.5239, 0.2881], ["O", 0.5813, 0.3202, 0.5407], ["O", 0.0973, 0.189, 0.46], ["N", 0.7647, 0.1604, 0.955], ["Sc", 0.3953, 0.0791, 0.9069], ["Sc", 0.0031, 0.0249, 0.7048], ["Hf", 0.2235, 0.3058, 0.6748], ["Hf", 0.0374, 0.8321, 0.4576], ["O", 0.5684, 0.2749, 0.3097], ["O", 0.9599, 0.4425, 0.3483], ["O", 0.9035, 0.9339, 0.3488], ["Sc", 0.6905, 0.0503, 0.0989], ["O", 0.6987, 0.5978, 0.5971], ["Hf", 0.6448, 0.3174, 0.958], ["Sc", 0.2571, 0.0696, 0.4682], ["O", 0.7589, 0.4137, 0.104], ["O", 0.536, 0.1713, 0.0467], ["O", 0.0843, 0.2013, 0.7119], ["O", 0.3445, 0.2092, 0.7866], ["O", 0.0672, 0.268, 0.2436], ["O", 0.642, 0.7351, 0.271], ["O", 0.9199, 0.6949, 0.1265], ["Sc", 0.1382, 0.4399, 0.9477], ["Hf", 0.9497, 0.8305, 0.9774], ["O", 0.2518, 0.4642, 0.7759], ["O", 0.4575, 0.6927, 0.895], ["O", 0.6153, 0.0758, 0.565], ["Hf", 0.1009, 0.577, 0.6838], ["O", 0.1304, 0.9766, 0.3638], ["O", 0.859, 0.1648, 0.1819], ["Sc", 0.2966, 0.6522, 0.4031], ["O", 0.1586, 0.7581, 0.3035], ["Hf", 0.4513, 0.3778, 0.4154], ["Sc", 0.9094, 0.3554, 0.1943], ["O", 0.4347, 0.7713, 0.3961], ["Sc", 0.9517, 0.2583, 0.5786], ["O", 0.2256, 0.6973, 0.7857], ["O", 0.4343, 0.7613, 0.6548], ["O", 0.7579, 0.4388, 0.8611], ["Sc", 0.8216, 0.7985, 0.2517], ["O", 0.6897, 0.6381, 0.0407], ["N", 0.1142, 0.4286, 0.567], ["Hf", 0.8626, 0.5361, 0.4732], ["O", 0.3638, 0.0148, 0.3115], ["Sc", 0.5006, 0.8663, 0.2418], ["O", 0.9201, 0.7011, 0.3832], ["O", 0.2332, 0.5837, 0.0469], ["O", 0.6239, 0.2541, 0.7784], ["O", 0.856, 0.1923, 0.4229], ["O", 0.1233, 0.7983, 0.0551], ["Sc", 0.6765, 0.1688, 0.4219], ["Hf", 0.0984, 0.6386, 0.1696], ["Sc", 0.1378, 0.371, 0.3833], ["Hf", 0.4522, 0.155, 0.2167], ["O", 0.6068, 0.0408, 0.2722], ["Hf", 0.6296, 0.5364, 0.1835], ["O", 0.2783, 0.3448, 0.0229], ["O", 0.3776, 0.9939, 0.5944], ["O", 0.0047, 0.4843, 0.0834], ["O", 0.3569, 0.8185, 0.1358], ["O", 0.84, 0.9272, 0.0914], ["Hf", 0.7978, 0.7571, 0.6752], ["O", 0.5846, 0.9026, 0.0592], ["Sc", 0.7181, 0.0832, 0.7853], ["N", 0.9835, 0.984, 0.881]]}, "structure_after_r2scan": {"lattice_angstrom": [[10.97, -0.289, -0.019], [-0.289, 10.921, -0.077], [-0.019, -0.077, 10.668]], "sites_fractional": [["O", 0.3011, 0.9197, 0.8599], ["O", 0.5222, 0.4201, 0.0656], ["O", 0.1822, 0.7205, 0.5489], ["O", 0.1487, 0.9577, 0.6007], ["Hf", 0.9803, 0.0971, 0.3237], ["Sc", 0.3542, 0.4629, 0.1471], ["N", 0.3212, 0.2937, 0.2686], ["Sc", 0.6345, 0.7746, 0.9329], ["O", 0.0099, 0.5238, 0.8399], ["O", 0.5221, 0.0383, 0.7839], ["Hf", 0.2741, 0.8562, 0.6836], ["O", 0.4179, 0.5462, 0.5335], ["Sc", 0.2155, 0.928, 0.1989], ["O", 0.6662, 0.8103, 0.5206], ["O", 0.9249, 0.8783, 0.601], ["Hf", 0.8555, 0.5582, 0.9625], ["Hf", 0.5556, 0.9086, 0.6281], ["Hf", 0.1907, 0.2174, 0.1232], ["O", 0.3092, 0.087, 0.0859], ["Hf", 0.9386, 0.1098, 0.0057], ["O", 0.3383, 0.2515, 0.535], ["Sc", 0.3004, 0.7602, 0.9695], ["Sc", 0.4843, 0.1805, 0.6571], ["Hf", 0.4033, 0.5921, 0.7448], ["O", 0.7091, 0.5292, 0.3597], ["O", 0.0419, 0.2654, 0.0037], ["O", 0.8618, 0.1303, 0.6783], ["O", 0.5241, 0.4792, 0.7653], ["O", 0.0739, 0.0537, 0.144], ["N", 0.6836, 0.8773, 0.7661], ["Sc", 0.6733, 0.42, 0.685], ["N", 0.4694, 0.5331, 0.295], ["O", 0.8333, 0.3949, 0.5878], ["Hf", 0.581, 0.6536, 0.4424], ["N", 0.8492, 0.7184, 0.8605], ["O", 0.9481, 0.6414, 0.6083], ["O", 0.203, 0.5267, 0.2891], ["O", 0.5765, 0.3176, 0.5405], ["O", 0.0917, 0.1848, 0.4684], ["N", 0.7647, 0.1582, 0.9545], ["Sc", 0.3968, 0.0788, 0.9075], ["Sc", 0.0067, 0.0305, 0.7017], ["Hf", 0.2288, 0.3084, 0.6796], ["Hf", 0.0376, 0.8283, 0.4568], ["O", 0.5651, 0.2801, 0.3075], ["O", 0.9558, 0.4372, 0.3479], ["O", 0.9028, 0.9257, 0.3455], ["Sc", 0.6922, 0.049, 0.1027], ["O", 0.7035, 0.5982, 0.593], ["Hf", 0.6493, 0.31, 0.9617], ["Sc", 0.2535, 0.0705, 0.4731], ["O", 0.7589, 0.4085, 0.1083], ["O", 0.5372, 0.1611, 0.045], ["O", 0.0855, 0.2113, 0.7223], ["O", 0.3461, 0.2051, 0.7857], ["O", 0.065, 0.2652, 0.2488], ["O", 0.6431, 0.7333, 0.2703], ["O", 0.9246, 0.695, 0.1175], ["Sc", 0.1301, 0.4388, 0.9496], ["Hf", 0.9569, 0.8326, 0.9732], ["O", 0.2515, 0.4669, 0.7821], ["O", 0.4598, 0.6933, 0.9002], ["O", 0.6202, 0.0775, 0.5671], ["Hf", 0.0993, 0.5789, 0.6832], ["O", 0.1259, 0.9763, 0.3653], ["O", 0.8556, 0.1553, 0.1837], ["Sc", 0.2978, 0.6561, 0.4054], ["O", 0.1652, 0.7613, 0.3046], ["Hf", 0.4478, 0.3769, 0.4127], ["Sc", 0.9139, 0.3472, 0.1853], ["O", 0.4422, 0.7722, 0.3987], ["Sc", 0.9513, 0.2639, 0.5835], ["O", 0.2255, 0.6973, 0.7865], ["O", 0.4317, 0.7638, 0.6583], ["O", 0.7549, 0.4383, 0.8623], ["Sc", 0.8226, 0.7922, 0.2424], ["O", 0.6938, 0.6342, 0.0415], ["N", 0.1165, 0.4267, 0.5715], ["Hf", 0.86, 0.5353, 0.4691], ["O", 0.3582, 0.0212, 0.3155], ["Sc", 0.5056, 0.8657, 0.2436], ["O", 0.9246, 0.6955, 0.3709], ["O", 0.2319, 0.5858, 0.0483], ["O", 0.6201, 0.2542, 0.7793], ["O", 0.8537, 0.1886, 0.4258], ["O", 0.128, 0.7995, 0.0544], ["Sc", 0.6742, 0.1779, 0.4236], ["Hf", 0.0993, 0.6415, 0.1697], ["Sc", 0.1325, 0.3765, 0.385], ["Hf", 0.4496, 0.1553, 0.2153], ["O", 0.5998, 0.0472, 0.2739], ["Hf", 0.6305, 0.5289, 0.1812], ["O", 0.2679, 0.3471, 0.0202], ["O", 0.3814, 0.9938, 0.5906], ["O", 0.0024, 0.487, 0.0842], ["O", 0.3581, 0.8279, 0.1383], ["O", 0.8416, 0.9248, 0.0817], ["Hf", 0.7978, 0.761, 0.6717], ["O", 0.5924, 0.894, 0.066], ["Sc", 0.7151, 0.0859, 0.7789], ["N", 0.9954, 0.986, 0.879]]}, "run_times": ["r²SCAN and HSE06 on the channel's crystal in our DFT code (8 atoms): 8 s on 16 vCPUs (Intel Xeon).", "melt, quench and vibrations of the glass with PET-MAD, 6 runs (101 atoms): 1,598 to 2,360 s each on 4 vCPUs (AMD EPYC).", "r²SCAN relaxation of the glass in our DFT code, 6 runs (101 atoms): 128 to 354 s each on 16 vCPUs (AMD EPYC, Intel Xeon).", "levels of the glass in our DFT code, once with HSE06 and twice with dielectric-dependent PBE0, 6 runs (101 atoms): 364 to 923 s each on 16 vCPUs (AMD EPYC, Intel Xeon).", "melt and quench of the insulator on the channel with PET-MAD, 10 runs (275 atoms): 713 to 1,452 s each on 16 vCPUs (AMD EPYC, Intel Xeon).", "r²SCAN relaxation of the stack in our DFT code, 10 runs (371 atoms): 245 to 715 s each on 16 vCPUs (Intel Xeon)."]}